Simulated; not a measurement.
{"formula": "Sc2Rh5ZnGe2", "space_group": "P4/mbm", "property": "relaxed structure and formation energy", "method": {"name": "r²SCAN", "program": "dft", "known_error": "On alloys and other crystals with few anions or none in our tests, it missed measured formation enthalpies by 0.05 eV per atom and volumes by 1.5% on average. Its competing phases and elements may have used any of our builds. Put on one zero, their energies agreed within 0.13 meV per atom in nine of ten, but about one magnetic run in fifty ended in another state."}, "notes": ["A learned potential took the relaxation's first steps, and DFT finished it. No distortion of lower symmetry was looked for, except any that an order of spins or orbitals brings, so the crystal may be unstable against one.", "The hull is built from a list of measured and predicted phases of these elements, in the same method. Most of those were relaxed by a learned potential and then loosely by DFT, which in a few left the potential's cell as it was.", "In our tests the cohesive energies of 22 transition metals missed by 0.4 eV per atom on average, and a compound carries its elements' errors in proportion.", "The states at the Fermi level are averaged over about 0.1 eV.", "A label such as Rh1 counts that element's sites, in the structure's order.", "The formation energy is relative to hcp Sc (ferromagnetic in r²SCAN, unlike the real metal; the moments lower that metal by about 40 meV per Sc atom), fcc Rh, hcp Zn and diamond Ge.", "Our list of phases has no other structure of this formula, so none was compared."], "structure": {"cell": {"a": 9.446, "c": 3.46}, "sites": [["Sc", "4g", 0.1711, 0.6711, 0], ["Rh", "2c", 0, 0.5, 0.5], ["Rh", "8j", 0.0686, 0.2026, 0.5], ["Zn", "2a", 0, 0, 0], ["Ge", "4g", 0.3706, 0.8706, 0]], "relaxed_in": "r²SCAN", "before_relaxation": {"source": "a calculated one from the Alexandria database", "space_group": "P4/mbm", "cell": {"a": 9.481, "c": 3.522}, "sites": [["Sc", "4g", 0.1708, 0.6708, 0], ["Rh", "2c", 0, 0.5, 0.5], ["Rh", "8j", 0.0686, 0.2024, 0.5], ["Zn", "2a", 0, 0, 0], ["Ge", "4g", 0.3704, 0.8704, 0]]}}, "values": {"formation_energy_eV_per_atom": -0.786, "energy_above_hull_meV_per_atom": 63, "cohesive_energy_eV_per_atom": 5.24, "band_gap_eV": 0.0, "states_at_fermi_level_per_eV_per_atom": 0.19, "unenhanced_sommerfeld_coefficient_mJ_per_K2_per_mol_of_atoms": 0.44, "density_g_per_cm3": 8.77, "volume_Å3_per_atom": 15.44, "magnetic_order": "none", "dimensions_of_bonding": 3, "is_polar": false, "nearest_neighbours_Å": {"Rh–Ge": 2.42, "Rh–Zn": 2.66, "Sc–Ge": 2.67}, "neighbours": {"Sc": "3 Ge (1 at 2.67 and 2 at 2.87 Å), 10 Rh (2 at 2.87, 4 at 3.02 and 4 at 3.09 Å) and 2 Sc at 3.46 Å", "Rh1": "4 Ge at 2.45 Å, 4 Sc at 2.87 Å and 4 Rh at 2.88 Å", "Rh2": "2 Ge at 2.42 Å (91° apart), 2 Zn at 2.66 Å, 4 Rh (2 at 2.86, 1 at 2.88 and 1 at 3.06 Å) and 4 Sc (2 at 3.02 and 2 at 3.09 Å)", "Zn": "8 Rh at 2.66 Å [cube]", "Ge": "6 Rh (4 at 2.42 and 2 at 2.45 Å) and 3 Sc (1 at 2.67 and 2 at 2.87 Å)"}, "shortest_distances_of_other_pairs_Å": {"Ge–Ge": 3.46, "Zn–Zn": 3.46, "Sc–Zn": 3.5, "Zn–Ge": 3.71}, "lowest_mixture_of_other_formulas": [{"formula": "Sc4Rh7Ge6", "space_group": "Im-3m", "share_of_atoms": 0.386, "formation_energy_eV_per_atom": -0.982, "structure_is_from": "the Materials Project"}, {"formula": "Sc2Rh5Ge", "space_group": "Pbam", "share_of_atoms": 0.273, "formation_energy_eV_per_atom": -0.852, "structure_is_from": "Alexandria"}, {"formula": "Rh3Zn2Ge", "space_group": "P-3m1", "share_of_atoms": 0.177, "formation_energy_eV_per_atom": -0.575, "structure_is_by_analogy": true}, {"formula": "ScRh2Zn", "space_group": "P4/mmm", "share_of_atoms": 0.164, "formation_energy_eV_per_atom": -0.83, "structure_is_from": "OQMD"}], "energy_above_that_mixture_meV_per_atom": 63}, "notes_on_the_results": {"notes": ["No lower state came from starting with parallel spins.", "Its electrons could fill whole bands, but these overlap the next by at least 1.71 eV."]}, "run_times": {"relaxation_and_ground_state": ["The learned potential PET-MAD, first guess at the structure, which DFT may not use (20 atoms): 14 s on 4 vCPUs (Intel Xeon).", "r²SCAN single point, 4 runs (20 atoms): from 24 s (108 k-points, light settings) to 50 s (108 k-points, spin-polarised, light settings) on 4 vCPUs (Intel Xeon), summing to 2.4 min.", "r²SCAN single point (20 atoms, 288 k-points): 11 s on 16 vCPUs (Intel Xeon).", "r²SCAN relaxation, 2 runs (20 atoms): 11 s (112 k-points, 4 steps) and 13 s (288 k-points, 3 steps) on 16 vCPUs (Intel Xeon).", "r²SCAN single point with band energies (20 atoms, 144 k-points, bands at 102 k-points): 12 s on 16 vCPUs (AMD EPYC).", "Together these used 23 vCPU-minutes."]}}